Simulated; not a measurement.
{"formula": "LaMg2Au2Ge2", "space_group": "R-3m", "property": "optical response and colour of a metal", "method": {"name": "r²SCAN", "program": "dft", "known_error": "In our tests on 21 metals, its reflectance near 633 nm missed the measured one by 4 percentage points in the median, but by 19 to 28 in copper, TiN and AuAl₂, and in an earlier test by 38 in VN."}, "notes": ["The spectrum is that of independent particles, without local fields or spin–orbit coupling. The free electrons' damping isn't calculated, but taken as 0.1 eV. The transitions between bands are smeared by 0.1 eV, and their lifetimes, which would smooth peaks and dips, are left out.", "A reflectance is a flat surface's at normal incidence, and the colour is that of its mirror reflection in daylight. They and ε are means over polarisations. The film is free-standing and has that mean ε, and the sunlight is AM1.5G. The sphere is far smaller than the wavelength, and a value for a range is a mean over photon energy.", "r²SCAN puts the filled d bands of Au too high, so any transitions from them begin too low, in a true metal by some tenths of an eV. r²SCAN misplaces the f levels of La, so the transitions from or to them are unreliable.", "The lowest plasmon is taken as the first energy at which ε₁ rises through zero with an ε₂ under 2, or under 5 if that zero is sharp. The strongest peak of energy loss can lie far higher. Over 8 eV ε₁ often grazes zero, so the plasmon can be many eV wide, and another zero could have counted. Its energy hasn't been tested against measurement."], "structure": {"cell": {"a": 4.443, "c": 24.901}, "sites": [["La", "3a", 0, 0, 0], ["Mg", "6c", 0, 0, 0.139], ["Au", "6c", 0, 0, 0.4355], ["Ge", "6c", 0, 0, 0.2587]], "relaxed_in": "r²SCAN", "starting_structure": "a calculated one from the Alexandria database"}, "values": {"unscreened_plasma_energy_of_free_electrons_eV": 4.01, "least_unscreened_plasma_energy_over_polarisations_eV": 3.83, "polarisation_of_plasmon_and_onset": "along c", "lowest_plasmon_eV": 12.17, "interband_onset_eV": null, "reflectance_percent": {"450 nm": 51, "550 nm": 48, "633 nm": 48, "650 nm": 48}, "permittivity_at_633_nm": {"ε1": 7.5, "ε2": 19}, "interband_ε2": {"0.5 eV": 11, "0.75 eV": 11, "1 eV": 13, "1.25 eV": 16, "1.5 eV": 20, "2 eV": 18, "3 eV": 18, "5 eV": 7.2}, "colour_CIELAB": {"L*": 75, "a*": -1, "b*": -3, "C*": 3}, "sunlight_absorbed_by_an_opaque_piece_percent": 50, "daylight_through_a_10_nm_film_percent": 23, "width_of_hyperbolic_range_eV": 0.0, "absorption_of_a_small_sphere_in_water_um2_per_um3": {"400 to 700 nm": 11, "700 to 1350 nm": 5.2}, "mean_interband_ε2_from_800_to_2500_nm": 14}, "ground_state": {"method": "r²SCAN", "program": "dft", "energy_above_hull_meV_per_atom": 47, "magnetic_order": "none"}, "notes_on_the_results": {"notes": ["The free electrons' plasma energy is 4.01 eV (3.8 across c and 4.4 along c). The plasmon is given for light polarised along c, where the crystal conducts best. That polarisation's ε₁ first rises through zero at 0.99 eV, but with an ε₂ of 9.8 that is too damped to count as a plasmon. The lowest zero that is sharp, or has little loss, is the plasmon at 12.17 eV.", "Up to 8 eV, the mean ε₂ of the transitions between bands has local peaks of 20 at 1.7 eV and 21 at 2.5 eV. For light polarised along c, the ε₂ of the transitions between bands is already over 1 at 0.3 eV, the lowest energy that is looked at, so no onset is given. A clear window, in which it stays under 1 just above the plasmon, is looked for only where the plasmon lies under 5 eV.", "At 633 nm, depending on the polarisation, it reflects 50% across c and 42% along c, a contrast of 8 points.", "Between 0.5 and 5 eV, a small sphere of it in water absorbs with its most prominent peak at 0.95 eV, where its cross-section for each volume is 5.7 μm² per μm³ and ε is −1.8 + 10i for the polarisation that absorbs most. By 5 eV that cross-section has risen further, to 73. The sphere's plasmon needs ε₁ near −3.5 and a small ε₂.", "From 3.11 eV to 3.47 eV, ε₁ is negative for one polarisation and positive for another, and that is the widest of several such stretches. But to count as hyperbolic it has to be larger in size than ε₂ in both, and no such range is 0.05 eV wide. Within that stretch it comes nearest at 3.32 eV, where ε is −1.9 + 19i across c and 1.7 + 16i along c."]}, "run_times": {"this_property": ["r²SCAN single point with independent-particle optics (7 atoms, 500 k-points, 103 bands, k·p interpolation between the k-points): 57 s on 4 vCPUs (AMD EPYC)."]}}